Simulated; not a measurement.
{"formula": "CaTaO2N", "space_group": "Pmc2_1", "property": "Seebeck coefficient against doping and temperature", "of": {"carriers": "electrons"}, "method": {"name": "Boltzmann equation at a constant relaxation time, on r²SCAN's bands with spin–orbit coupling", "program": "The DFT code and BoltzTraP2 26.3.1", "known_error": "In our only tests with gaps over 1 eV in r²SCAN, on three oxides and TiCoSb, whose gaps reach 2.2 eV, it fell short of all 14 measured coefficients, typically by a third."}, "notes": ["BoltzTraP2 interpolated the bands from 392 k-points that symmetry leaves distinct, and misses further points near the edges by about 1 meV.", "Each mass is that of one parabolic band with as many electrons and the same conductivity or Seebeck coefficient.", "The values without an axis are for grains of all orientations side by side.", "While one sign of carrier conducts, the coefficient depends on how the relaxation time changes with energy, and not on its length. The second set of values has scattering in proportion to the density of states, which in doped crystals missed measurements by more, nearly always falling short, and sometimes had the wrong sign.", "Doping only moves the Fermi level in the static crystal's bands, which is crude at 10²¹ per cm³. Phonon drag and polarons are left out, and whether the crystal can be so doped or so heated isn't calculated.", "The remaining notes are on the crystal's structure and ground state.", "The gap in r²SCAN is typically 20 to 30% too narrow, by our tests."], "caution": "The crystal's structure or ground state is in some doubt; see the notes after the results.", "values": {"net_doping_per_cm3": [1e+18, 1e+19, 1e+20, 1e+21], "seebeck_coefficient_microvolt_per_K": {"300 K": [-478, -285, -134, -76], "600 K": [-630, -434, -257, -127], "900 K": [-718, -520, -330, -162]}, "seebeck_coefficient_with_scattering_by_density_of_states_microvolt_per_K": {"300 K": [-409, -216, -60, -35], "600 K": [-514, -318, -139, -64], "900 K": [-594, -397, -211, -93]}, "seebeck_coefficient_by_axis_microvolt_per_K": {"a": {"300 K": [-485, -292, -137, -74], "600 K": [-630, -434, -255, -122], "900 K": [-712, -514, -323, -154]}, "b": {"300 K": [-472, -278, -126, -74], "600 K": [-618, -423, -247, -124], "900 K": [-709, -512, -322, -160]}, "c": {"300 K": [-479, -287, -139, -80], "600 K": [-642, -446, -269, -133], "900 K": [-731, -534, -342, -171]}}, "conductivity_over_relaxation_time_1e18_per_ohm_m_s": {"300 K": [0.031, 0.31, 2.8, 27], "600 K": [0.028, 0.28, 2.7, 26], "900 K": [0.027, 0.27, 2.7, 26]}, "conductivity_over_relaxation_time_by_axis_1e18_per_ohm_m_s": {"a": {"300 K": [0.03, 0.3, 2.9, 26], "600 K": [0.028, 0.28, 2.7, 25], "900 K": [0.026, 0.26, 2.6, 24]}, "b": {"300 K": [0.034, 0.33, 2.9, 25], "600 K": [0.028, 0.28, 2.7, 24], "900 K": [0.025, 0.25, 2.5, 23]}, "c": {"300 K": [0.03, 0.3, 2.8, 30], "600 K": [0.029, 0.29, 2.8, 30], "900 K": [0.029, 0.29, 2.9, 29]}}, "fermi_level_above_the_conduction_band_bottom_eV": {"300 K": [-0.08, -0.02, 0.07, 0.24], "600 K": [-0.22, -0.1, 0.03, 0.22], "900 K": [-0.41, -0.23, -0.04, 0.2]}, "conductivity_mass_in_electron_masses": {"300 K": [0.9, 0.91, 0.99, 1.0], "600 K": [1.0, 1.0, 1.0, 1.1], "900 K": [1.1, 1.1, 1.1, 1.1]}, "seebeck_mass_in_electron_masses": {"300 K": [0.89, 0.91, 1.1, 2.6], "600 K": [1.4, 1.5, 1.7, 2.4], "900 K": [1.9, 1.9, 2.0, 2.3]}, "highest_power_factor_over_relaxation_time_1e10_W_per_m_K2_s": {"300 K": 16, "600 K": 42, "900 K": 67}, "doping_at_that_power_factor_per_cm3": {"300 K": 1e+21, "600 K": 1e+21, "900 K": 1e+21}, "seebeck_coefficient_at_that_power_factor_microvolt_per_K": {"300 K": -76, "600 K": -127, "900 K": -162}, "with_a_coefficient_of_at_least_100_microvolt_per_K": {"highest_power_factor_over_relaxation_time_1e10_W_per_m_K2_s": {"300 K": 12}, "doping_at_that_power_factor_per_cm3": {"300 K": 4e+20}, "seebeck_coefficient_at_that_power_factor_microvolt_per_K": {"300 K": -100}}, "gap_of_these_bands_eV": 1.96}, "structure": {"cell": {"a": 7.788, "b": 5.559, "c": 5.667}, "sites": [["Ca", "2a", 0, 0.2352, 0], ["Ca", "2b", 0.5, 0.2565, 0.0825], ["Ta", "4c", 0.2543, 0.2645, 0.5469], ["O", "2a", 0, 0.329, 0.5475], ["O", "2b", 0.5, 0.1531, 0.5026], ["O", "4c", 0.2034, 0.0378, 0.2348], ["N", "4c", 0.2953, 0.4643, 0.8154]], "relaxed_in": "r²SCAN", "starting_structure": "a calculated one from the Materials Project"}, "ground_state": {"method": "r²SCAN", "program": "dft", "energy_above_hull_meV_per_atom": 1, "magnetic_order": "none"}, "notes_on_the_results": {"notes": ["The bands have a gap of 1.96 eV, against a gap of 2.01 eV without spin–orbit coupling.", "Within 0.3 eV of their bottom, the conduction bands have minima at Γ (one valley), at Γ (one valley, 0.15 eV higher) and at the zone-boundary point k = (0, 0.5, 0.5) (one valley, 0.26 eV higher). Here k is in the reciprocal axes of the conventional cell. Valleys with a barrier of under 15 meV between them count as one.", "The highest power factor is sought among the dopings of 10¹⁷ to 10²¹ per cm³ that give the coefficient the carriers' own sign, and leave the Fermi level within 0.5 eV of the gap. At 300, 600 and 900 K it is still rising at one of those limits. At 300 K its coefficient is under 100 μV/K in size, so the carriers' own conduction of heat would leave a poor thermoelectric.", "The remaining notes are on the crystal's structure and ground state.", "Learned potentials relaxed some other structures of this formula and put them higher, and DFT didn't calculate them, so one may still be lower."]}, "run_times": {"this_property": ["r²SCAN+SOC single point with band energies, 4 runs (20 atoms, 36 k-points): from 58 s (bands at 36 k-points) to 3.5 min (bands at 125 k-points) on 16 vCPUs (Intel Xeon), summing to 10 min.", "BoltzTraP2, band interpolation and Boltzmann transport (20 atoms, 20 bands, 392 irreducible k-points): 8 s on 4 vCPUs (AMD EPYC).", "BoltzTraP2, band interpolation and search for valleys (20 atoms, 20 bands, 392 irreducible k-points): 4 s on 4 vCPUs (AMD EPYC).", "Together these used 2.7 vCPU-hours."]}}